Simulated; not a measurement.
{"formula": "Ba3La2(CO3)5F2", "space_group": "C2/m", "property": "large polarons", "method": {"name": "r²SCAN, by Fröhlich's model and Feynman's solution of it, from the band masses, the Born charges and the vibrations at Γ", "program": "dft", "known_error": "In our tests on six simple semiconductors and halides, the electrons' coupling lay within 20% of the value that follows from measurements in five (listed by Devreese, arXiv:cond-mat/0004497) and was half of it in CuCl (whose measured phonon we took from memory), and holes, edges of d or f bands and compounds of Pb, Bi or Po weren't tested."}, "notes": ["Masses are in electron masses, at the polar phonons' energy from each band edge, and α is the Fröhlich coupling. The model leaves out short-range forces, which can trap a carrier whatever its α.", "Here k is in the reciprocal vectors of the cell that is given.", "The remaining notes are on the crystal's structure and ground state.", "The gap in r²SCAN is typically 20 to 30% too narrow, by our tests."], "values": {"electron_frohlich_coupling": 17.1, "electron_polaron_binding_meV": null, "electron_polaron_mass_m_e": null, "hole_frohlich_coupling": null, "hole_polaron_binding_meV": null, "hole_polaron_mass_m_e": null, "mean_longitudinal_polar_phonon_meV": 44}, "structure": {"cell": {"a": 21.49, "b": 5.106, "c": 13.275, "beta": 94.81}, "sites": [["Ba", "2a", 0, 0, 0], ["Ba", "2d", 0, 0.5, 0.5], ["Ba", "4i", 0.1862, 0, 0.5954], ["Ba", "4i", 0.3075, 0, 0.8995], ["La", "4i", 0.1001, 0, 0.3155], ["La", "4i", 0.3948, 0, 0.2121], ["C", "4i", 0.0414, 0, 0.6996], ["C", "4i", 0.1503, 0, 0.9612], ["C", "4i", 0.254, 0, 0.2244], ["C", "4i", 0.3391, 0, 0.5969], ["C", "4i", 0.4516, 0, 0.8545], ["O", "4i", 0.0993, 0, 0.7336], ["O", "4i", 0.1943, 0, 0.2194], ["O", "4i", 0.2058, 0, 0.0036], ["O", "4i", 0.3974, 0, 0.6305], ["O", "4i", 0.4905, 0, 0.1131], ["O", "8j", 0.0125, 0.2182, 0.6858], ["O", "8j", 0.0779, 0.2817, 0.1584], ["O", "8j", 0.1211, 0.2178, 0.9426], ["O", "8j", 0.1895, 0.2808, 0.4167], ["O", "8j", 0.2153, 0.2832, 0.7754], ["F", "4i", 0.073, 0, 0.4861], ["F", "4i", 0.3747, 0, 0.388]], "relaxed_in": "r²SCAN", "starting_structure": "a measured one from the Crystallography Open Database"}, "ground_state": {"method": "r²SCAN", "program": "dft", "energy_above_hull_meV_per_atom": 0, "magnetic_order": "none"}, "notes_on_the_results": {"notes": ["ε∞ is 2.96 and ε₀ is 10.7, and 1/ε∞ − 1/ε₀, as a mean over directions, is 0.244. The longitudinal polar modes that screen most lie between 25 and 188 meV. One mean stands for them only roughly.", "Electrons, at Γ: the conductivity mass is 29, and α uses ⟨√m⟩² = 14. Summed over the polar modes, α is 17.12, and with a mean phonon of 44 meV the length √(ħ/2mω) is 2.5 Å. The polaron is bound by 1490 meV, and its mass is 44000. The polaron's binding and mass count as no value, since so strongly coupled a carrier may well trap itself and hop, which a large polaron's model doesn't describe. Many carriers would lie further from the edge than the band was followed, so the conductivity mass and the polaron's mass are rough.", "Holes, at the zone-boundary point k = (1, 0, 0): by our interpolation, one of their bands is flat, or curves the other way, in some direction, so no mass is given, and the model isn't applied.", "Each band within 0.12 eV of an edge is calculated out to 0.4 Å⁻¹ from it, and interpolated smoothly between the calculated directions. The conductivity mass is from the carriers' mean squared speed in those bands, by Boltzmann's weights. Their kT is set to two fifths of the phonons' energy, so that a parabolic band's current would be carried at that energy.", "For the coupling and the range of masses, a band is taken as a parabola in each direction, which understates α and the polaron's mass where it flattens further out. Where it doesn't reach the phonons' energy, the parabola is fitted where it comes nearest to that, and is rough. In the coupling, a split-off band counts by its Boltzmann factor at 300 K, or is left out if it's over 0.04 eV away and flat in some direction. A polaron's mass is the conductivity mass times the factor that Feynman's whole solution gives for the ellipsoid that best fits its band."]}, "run_times": {"this_property": ["r²SCAN DFPT Γ-point phonons, permittivity and Born charges with their ground state (54 atoms, 25 k-points, further k-points of its own for the field's response): 5.0 min on 16 vCPUs (Intel Xeon).", "r²SCAN single point with band energies, 2 runs (54 atoms, 25 k-points, bands at 105 k-points): 53 to 99 s each on 16 vCPUs (Intel Xeon).", "r²SCAN single point with band energies (54 atoms, 25 k-points, bands at 169 k-points): 1.9 min on 16 vCPUs (Intel Xeon).", "Together these used 2.5 vCPU-hours."]}}